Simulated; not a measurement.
{"material": "amorphous Zr₂Al₂O₇", "defect": "S in place of O", "method": "These results are calculated by density functional theory, in the hybrid HSE06 unless a key names another functional. The film is modelled by 6 periodic cells, with no surface, which were chosen from 8 for a low energy and a wide gap. First the learned potential PET-MAD-S 1.6 quenched them from the melt at about 60 K/ps, with springs to keep hot anions from pairing. r²SCAN then aged each by keeping whichever of over 100 local disturbances lowered it, and r²SCAN+rVV10 relaxed it to zero stress. Plain r²SCAN then relaxed its atoms once more. Each site is a random O atom of a cell. The film only relaxes about the defect, and isn't melted or annealed with it, so an impurity that was there during growth may be bonded otherwise. Our plane-wave PAW DFT code relaxed each charge at fixed volume and spin, first in r²SCAN (500 eV) from distorted starts and from the neighbouring charges' structures, and then in HSE06 (450 eV) from the best of those, at Γ. Spin–orbit coupling and zero-point motion are left out. Charged cells have Kumagai and Oba's correction, and vertical levels that of Gake et al., both in our own code, with the film's dielectric constants from perturbation theory in r²SCAN, at Γ in one to three of its cells.", "known_error": "In our tests, mostly on vacancies, H and main-group guests in oxides and nitrides, a site's thermodynamic level in HSE06 moved by 0.05 eV in VASP at the same structures (root mean square), by 0.2 in a cell four times as large, and by 0.2 with 60% more starts, which moved a mean of six sites by 0.1. Most hardly moved, and a few by 1 eV or more. Those starts moved HSE06's vertical levels by 0.4 eV, and formation energies in both HSE06 and r²SCAN by 0.2, apart from two sites in Si₃N₄. Where we compared them, HSE06's gaps of such cells lay from about 1.5 eV under measured ones (SiO₂ and AlN) to about 1 over (Nb₂O₅), so whether a level near an edge is in a real film's gap isn't settled.", "check_against_measurements": "In HSE06, eleven vertical levels in amorphous oxides were 0.9 eV from measured absorption, photoemission and detrapping energies (root mean square), which misses our bar of 0.6, though an absorption also has the attraction that these leave out. The error in a change was 1.2 eV, against 2.1 for predicting none. HSE06's thermodynamic levels in two silicate glasses failed against redox potentials in melts: under 80% of pairs were in order, and changes were worse than predicting none. A melt compensates each charge and these cells don't, and the errors follow the defect's charge, by about 1 eV for each unit.", "definitions": "A level is the Fermi level at which two relaxed charges are equal in energy, whatever barrier lies between them. A vertical level keeps the atoms of its first charge, and has no attraction between electron and hole. Each method's edges are its own highest filled and lowest empty levels of the same cell with nothing added. They can be tail states, and they and the film's own traps can lie on the miscoordinated atoms that a fast quench leaves. U is the level at which a charge gains an electron less that at which it loses one. It is given only at sites where every carrier is on or beside the defect, so its mean needn't be the difference of the mean levels. A carrier counts as spread if under about half of it lies in a sphere of 15 atoms' volume. So small a cell can't hold a shallow, hydrogen-like state. A state with no unpaired electron is spin-restricted. Each method has its own state of each charge, which is the lowest that it found, except that one with a spread carrier has to be 0.7 eV lower to count, and one with a carrier trapped elsewhere 0.5 eV. Charges that weren't tried can be lower, as the film itself can trap further carriers. A bond is any contact within 0.45 Å of the covalent radii's sum that no third atom bridges at over 80°. Formation energies have the Fermi level at the method's own valence edge, and exchange atoms with orthorhombic S₈ and O₂ molecules. They leave out what the glass itself gained, where undoing the defect shows a gain. An atom's spin or share is that in its Voronoi cell.", "charges_tried": ["+2", "+1", "0", "−1"], "site": "6 of 6", "place_angstrom": [8.55, 9.6, 3.78], "bonds_of_the_O_that_was_there_in_r2scan": "Al at 1.75, Al at 1.78, Zr at 2.09 Å", "the_host_cells_atoms_by_number_of_bonds_in_r2scan": {"Al": {"4": 12, "5": 7, "6": 1}, "O": {"2": 2, "3": 62, "4": 5, "5": 1}, "Zr": {"5": 2, "6": 11, "7": 6, "8": 1}}, "structure_before_relaxing_made_from_the_r2scan_host": {"lattice_angstrom": [[11.048, -0.117, -0.36], [-0.117, 11.041, 0.111], [-0.36, 0.111, 11.042]], "positions_angstrom": {"Al1": [9.02, 8.22, 4.74], "Al2": [2.65, 10.62, 2.35], "Al3": [5.67, 11.03, 6.75], "Al4": [3.94, 6.44, 6.28], "Al5": [9.62, 8.71, 8.34], "Al6": [8.91, 4.61, 0.63], "Al7": [7.13, 10.67, 3.68], "Al8": [0.46, 10.47, 6.82], "Al9": [2.37, 8.99, 0.42], "Al10": [9.7, 0.18, 9.19], "Al11": [9.42, 9.19, 0.56], "Al12": [5.94, 4.72, 7.82], "Al13": [8.61, 5.56, 3.72], "Al14": [2.95, 0.6, 6.79], "Al15": [5.96, 3.73, -0.02], "Al16": [3.17, 3.67, 6.39], "Al17": [4.29, 1.49, 4.34], "Al18": [1.43, 1.29, 10.84], "Al19": [8.94, 4.15, 6.28], "Al20": [6.25, 3.6, 3.49], "O21": [9.26, 1.82, 7.86], "O22": [4.35, 4.64, -0.03], "O23": [7.74, 8.59, 0.64], "O24": [0.22, 1.42, 3.34], "O25": [2.82, 5.28, 5.41], "O26": [0.23, 1.05, 9.61], "O27": [1.49, 5.88, 9.6], "O28": [1.78, 10.68, 0.77], "O29": [10.72, 8.59, 4.51], "O30": [1.68, 7.55, 1.0], "O31": [3.62, 2.22, 7.44], "O32": [5.72, 3.59, 1.79], "O33": [7.41, 3.96, 7.15], "O34": [0.45, 3.9, 3.93], "O35": [10.13, 4.37, 7.55], "O36": [9.65, 5.37, 5.15], "O37": [1.59, 2.4, 1.07], "O38": [5.91, 9.32, 3.54], "O39": [2.02, 10.0, 6.14], "O40": [4.87, 10.57, 10.47], "O41": [3.09, 2.7, 4.82], "O42": [5.23, 8.0, 10.44], "O43": [5.68, 3.58, 9.15], "O44": [5.26, 7.21, 1.98], "O45": [4.41, 4.82, 7.06], "O46": [6.75, -0.06, 1.81], "O47": [1.39, 3.78, 6.79], "O48": [5.86, 2.08, 4.12], "O49": [8.96, 2.95, 1.48], "O50": [6.36, 1.15, 7.88], "O51": [6.65, 2.02, -0.24], "O52": [7.15, 5.06, 0.29], "O53": [8.7, 8.13, 6.46], "O54": [7.9, 3.97, 3.88], "O55": [1.0, 6.65, 3.8], "O56": [8.74, 3.92, 9.99], "O57": [5.43, 5.19, 3.74], "O58": [5.74, 6.82, 6.0], "O59": [4.36, 0.34, 5.65], "O60": [9.51, 10.76, 1.37], "O61": [3.49, 7.51, 7.73], "O62": [1.48, 9.86, 3.4], "O63": [1.16, 7.09, 6.46], "O64": [2.97, 2.02, 10.27], "O65": [9.52, 2.61, 5.52], "O66": [2.39, 8.85, 9.79], "O67": [6.97, 10.97, 5.52], "O68": [7.81, 7.06, 4.05], "O69": [10.34, 8.38, 1.8], "O70": [2.74, 4.47, 2.14], "O71": [0.64, 3.54, 9.71], "O72": [1.23, 1.02, 7.15], "O73": [7.97, 8.18, 8.98], "O74": [3.69, 7.66, 4.8], "O75": [0.21, 9.27, 8.04], "O76": [6.46, 6.23, 8.55], "O77": [0.48, 5.0, 0.7], "O78": [8.52, 1.05, 3.35], "O79": [5.72, 9.39, 7.47], "O80": [10.39, -0.08, 5.23], "O81": [10.4, 7.07, 8.55], "O82": [3.71, 9.41, 1.6], "O83": [3.69, 10.89, 8.27], "O84": [8.41, 0.96, 10.11], "O85": [9.07, 6.34, 10.84], "O86": [3.33, 1.05, 2.92], "O87": [9.8, 9.58, 10.03], "O88": [9.45, 5.4, 2.22], "O89": [9.04, 10.43, 7.76], "Zr90": [1.86, 2.72, 3.06], "Zr91": [5.63, 7.43, 3.99], "Zr92": [5.73, 9.27, 1.1], "Zr93": [1.75, 8.39, 4.85], "Zr94": [8.14, 1.14, 1.0], "Zr95": [4.26, 9.05, 9.01], "Zr96": [6.95, 7.81, 7.28], "Zr97": [9.71, 2.69, 3.41], "Zr98": [2.29, 4.18, 0.01], "Zr99": [0.23, 2.64, 8.04], "Zr100": [0.19, 6.7, 1.95], "Zr101": [4.57, 1.44, 9.24], "Zr102": [10.38, 5.26, 9.42], "Zr103": [4.54, 5.3, 1.92], "Zr104": [7.62, 2.53, 8.98], "Zr105": [0.82, 5.32, 5.46], "Zr106": [10.43, 10.3, 3.2], "Zr107": [8.82, 0.69, 6.12], "Zr108": [1.4, 7.54, 8.45], "Zr109": [7.1, 7.05, 10.41], "S110": [8.55, 9.6, 3.78]}}, "gap_in_hse06_ev": 5.43, "gap_in_r2scan_ev": 4.22, "levels": [{"charges": "+2/+1", "above_valence_edge_in_hse06_ev": 3.05, "below_conduction_edge_in_hse06_ev": 2.38, "above_valence_edge_in_r2scan_ev": 2.04}, {"charges": "+1/0", "above_valence_edge_in_hse06_ev": 1.6, "below_conduction_edge_in_hse06_ev": 3.84, "above_valence_edge_in_r2scan_ev": 0.85}, {"charges": "0/−1", "above_valence_edge_in_hse06_ev": 4.81, "below_conduction_edge_in_hse06_ev": 0.63, "above_valence_edge_in_r2scan_ev": 3.88, "notes_on_hse06": ["Here a carrier lies mainly on the film's atoms beyond the defect's first neighbours at charge −1, in a trap that the film has anyway or that the defect made."]}, {"charges": "+2/0", "above_valence_edge_in_hse06_ev": 2.33, "below_conduction_edge_in_hse06_ev": 3.11, "above_valence_edge_in_r2scan_ev": 1.45}], "vertical_levels": [{"from_charge": "+2", "to_charge": "+1", "above_valence_edge_in_hse06_ev": 5.17, "below_conduction_edge_in_hse06_ev": 0.27}, {"from_charge": "+1", "to_charge": "+2", "above_valence_edge_in_hse06_ev": 0.51, "below_conduction_edge_in_hse06_ev": 4.92}, {"from_charge": "+1", "to_charge": "0", "above_valence_edge_in_hse06_ev": 3.96, "below_conduction_edge_in_hse06_ev": 1.47}, {"from_charge": "0", "to_charge": "+1", "above_valence_edge_in_hse06_ev": 0.33, "below_conduction_edge_in_hse06_ev": 5.1}], "u_by_charge_in_hse06_ev": {"+1": -1.46}, "states_in_hse06": [{"charge": "+2", "unpaired_electrons": 0, "carriers": "on or beside the defect", "lowest_of_the_charges_tried_at_fermi_levels": "below 2.33 eV", "formation_energy_in_r2scan_ev": 0.88, "correction_included_in_hse06_ev": 0.63, "bonds_of_the_added_S": "O at 1.69, Al at 2.45, Zr at 3.13, Zr at 3.19 Å", "new_bonds_between_anions": ["O68–S110 at 1.69 Å"], "other_minima": [{"uncorrected_energy_over_this_in_hse06_ev": 0.14, "unpaired_electrons": 0}], "unpaired_electrons_tried_in_either_method": [0, 2], "starts": {"HSE06": 2, "r²SCAN": 16}, "largest_force_ev_per_angstrom": 0.045, "relaxed_positions_of_atoms_that_moved_over_0.15_angstrom": {"Al1": [10.09, 7.39, 5.63], "Al5": [9.68, 8.65, 8.5], "Al7": [6.66, 11.21, 3.72], "Al8": [0.39, 10.34, 6.72], "O25": [2.78, 5.42, 5.49], "O29": [10.87, 8.78, 4.82], "O30": [1.57, 7.65, 1.05], "O36": [9.53, 5.62, 5.16], "O38": [5.72, 9.63, 3.51], "O41": [3.2, 2.82, 4.76], "O44": [5.16, 7.25, 2.12], "O46": [6.66, 0.06, 1.73], "O48": [5.88, 1.8, 3.87], "O53": [9.07, 7.75, 6.96], "O57": [5.35, 4.97, 3.82], "O63": [0.73, 6.97, 6.52], "O68": [7.55, 6.97, 3.49], "O69": [10.25, 8.4, 1.94], "O78": [8.49, 0.89, 3.44], "O81": [10.58, 7.11, 8.92], "O83": [3.85, 10.86, 8.19], "Zr91": [5.57, 7.74, 4.03], "Zr96": [7.09, 7.81, 7.24], "Zr105": [0.89, 5.18, 5.44], "S110": [8.2, 8.28, 4.35]}}, {"charge": "+1", "unpaired_electrons": 1, "carriers": "on or beside the defect", "formation_energy_in_r2scan_ev": 2.92, "correction_included_in_hse06_ev": 0.19, "bonds_of_the_added_S": "Al at 2.46, Zr at 2.70, Zr at 3.00, Zr at 3.03 Å", "atoms_with_most_spin": [{"atom": "S110", "spin": 0.58}, {"atom": "O68", "spin": 0.32, "from_the_added_atom_angstrom": 2.3, "bonds": "Al at 1.70, Zr at 2.03 Å"}], "other_minima": [{"uncorrected_energy_over_this_in_hse06_ev": 0.08, "unpaired_electrons": 1}], "unpaired_electrons_tried_in_either_method": [1], "starts": {"HSE06": 2, "r²SCAN": 24}, "largest_force_ev_per_angstrom": 0.024, "relaxed_positions_of_atoms_that_moved_over_0.15_angstrom": {"Al1": [10.08, 7.41, 5.62], "Al5": [9.71, 8.62, 8.52], "Al7": [6.68, 11.19, 3.73], "Al8": [0.45, 10.32, 6.71], "O25": [2.79, 5.42, 5.49], "O27": [1.64, 5.79, 9.57], "O29": [10.94, 8.77, 4.84], "O30": [1.55, 7.68, 1.05], "O36": [9.55, 5.62, 5.14], "O38": [5.71, 9.65, 3.47], "O44": [5.09, 7.24, 2.14], "O46": [6.7, 0.08, 1.73], "O48": [5.88, 1.78, 3.84], "O53": [9.12, 7.61, 7.03], "O57": [5.25, 4.83, 3.88], "O63": [0.73, 6.95, 6.54], "O67": [6.88, 11.1, 5.61], "O68": [7.36, 6.71, 3.44], "O69": [10.25, 8.41, 1.95], "O78": [8.53, 0.87, 3.54], "O81": [10.64, 7.12, 9.0], "O83": [3.85, 10.87, 8.2], "O88": [9.53, 5.25, 2.25], "Zr91": [5.7, 7.73, 4.02], "Zr93": [1.87, 8.43, 4.76], "Zr96": [7.14, 7.84, 7.23], "Zr103": [4.59, 5.27, 2.09], "Zr105": [0.91, 5.2, 5.43], "S110": [8.22, 8.57, 4.52]}}, {"charge": "0", "unpaired_electrons": 0, "lowest_of_the_charges_tried_at_fermi_levels": "above 2.33 eV and below 4.81 eV", "formation_energy_in_r2scan_ev": 3.77, "bonds_of_the_added_S": "Al at 2.41, Al at 2.42, Zr at 2.58, Zr at 3.09 Å", "unpaired_electrons_tried_in_either_method": [0], "starts": {"HSE06": 1, "r²SCAN": 14}, "largest_force_ev_per_angstrom": 0.04, "relaxed_positions_of_atoms_that_moved_over_0.15_angstrom": {"Al1": [10.03, 7.34, 5.49], "Al7": [6.78, 10.96, 3.71], "Al13": [8.24, 5.58, 3.7], "Al14": [3.0, 0.79, 6.58], "Al17": [4.41, 1.75, 4.26], "Al20": [6.49, 3.25, 3.51], "O22": [4.37, 4.46, 0.26], "O24": [0.23, 1.27, 3.35], "O27": [1.59, 5.82, 9.69], "O30": [1.43, 7.68, 1.0], "O32": [6.13, 3.48, 1.8], "O36": [9.54, 5.53, 5.16], "O38": [5.8, 9.44, 3.32], "O41": [2.82, 2.38, 5.04], "O44": [4.7, 6.9, 2.26], "O46": [6.81, 0.0, 1.67], "O48": [6.15, 1.52, 3.77], "O49": [8.93, 2.88, 1.66], "O53": [9.1, 7.79, 6.87], "O54": [8.05, 3.73, 4.2], "O57": [4.81, 3.56, 4.01], "O59": [4.5, 0.52, 5.56], "O63": [0.73, 6.96, 6.47], "O65": [9.71, 2.53, 5.6], "O67": [6.98, 10.79, 5.61], "O68": [6.46, 5.58, 3.5], "O69": [10.23, 8.46, 1.91], "O70": [2.72, 4.3, 2.27], "O76": [6.5, 6.29, 8.41], "O78": [8.69, 0.61, 3.64], "O81": [10.54, 7.05, 8.85], "O83": [3.86, 10.92, 8.05], "O88": [9.26, 5.42, 2.27], "Zr92": [5.73, 9.41, 0.98], "Zr96": [7.1, 7.8, 7.1], "Zr97": [9.76, 2.47, 3.52], "Zr100": [0.04, 6.72, 1.95], "Zr103": [4.67, 4.9, 2.31], "Zr105": [0.9, 5.22, 5.33], "S110": [8.1, 7.94, 4.18]}}, {"charge": "−1", "unpaired_electrons": 1, "carriers": "some trapped elsewhere in the film", "lowest_of_the_charges_tried_at_fermi_levels": "above 4.81 eV", "formation_energy_in_r2scan_ev": 7.65, "correction_included_in_hse06_ev": -0.01, "bonds_of_the_added_S": "Al at 2.39, Al at 2.40, Zr at 2.57, Zr at 3.15 Å", "atoms_with_most_spin": [{"atom": "Zr103", "spin": 0.38, "from_the_added_atom_angstrom": 4.7, "bonds": "O at 2.10, O at 2.10, O at 2.16, O at 2.19, O at 2.20, O at 2.34 Å"}, {"atom": "Zr91", "spin": 0.32, "from_the_added_atom_angstrom": 2.6, "bonds": "O at 2.06, O at 2.06, O at 2.15, O at 2.15, O at 2.22, S at 2.57 Å"}], "other_minima": [{"uncorrected_energy_over_this_in_hse06_ev": 0.11, "unpaired_electrons": 1}, {"uncorrected_energy_over_this_in_hse06_ev": 0.26, "unpaired_electrons": 1}], "unpaired_electrons_tried_in_either_method": [1], "starts": {"HSE06": 3, "r²SCAN": 16}, "largest_force_ev_per_angstrom": 0.048, "relaxed_positions_of_atoms_that_moved_over_0.15_angstrom": {"Al1": [10.0, 7.37, 5.47], "Al7": [6.73, 10.97, 3.72], "Al13": [8.27, 5.57, 3.69], "Al14": [3.0, 0.85, 6.56], "Al17": [4.42, 1.8, 4.26], "Al20": [6.44, 3.34, 3.52], "O22": [4.37, 4.59, 0.18], "O30": [1.44, 7.7, 1.01], "O32": [6.04, 3.53, 1.8], "O36": [9.54, 5.54, 5.16], "O38": [5.73, 9.47, 3.39], "O41": [2.8, 2.37, 5.07], "O48": [6.15, 1.56, 3.73], "O49": [8.88, 2.86, 1.64], "O53": [9.08, 7.84, 6.84], "O54": [8.06, 3.73, 4.2], "O57": [4.78, 3.59, 4.06], "O59": [4.51, 0.56, 5.56], "O61": [3.33, 7.51, 7.64], "O63": [0.7, 7.0, 6.46], "O65": [9.72, 2.54, 5.6], "O67": [6.97, 10.83, 5.62], "O68": [6.49, 5.52, 3.48], "O69": [10.24, 8.47, 1.9], "O76": [6.54, 6.27, 8.41], "O78": [8.69, 0.63, 3.62], "O81": [10.52, 7.07, 8.82], "O83": [3.85, 10.94, 8.02], "O88": [9.29, 5.39, 2.26], "Zr93": [1.81, 8.51, 4.76], "Zr96": [7.08, 7.8, 7.12], "Zr97": [9.76, 2.48, 3.49], "Zr100": [0.04, 6.73, 1.94], "Zr103": [4.74, 5.1, 2.28], "Zr105": [0.87, 5.24, 5.35], "S110": [8.09, 7.91, 4.13]}}]}